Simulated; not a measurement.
{"material": "amorphous P₀.₈Sc₀.₂O₂.₃ on InP", "family": "amorphous insulators on silicon, germanium and other cubic channels", "design": {"channel": "InP", "host": "P", "guest": "Sc", "share": 0.2, "nitrogen": 0}, "what": "one periodic stack of amorphous P₀.₈Sc₀.₂O₂.₃ and InP(001), with two interfaces", "formula": "In48Sc9O118P77", "method": "A stack is periodic, with two abrupt interfaces on InP(001), and has no native oxide, interlayer, hydrogen or fixed charge. Both of the channel's faces end in In. The insulator has just enough extra anions to take the electrons of the faces' cut bonds. The insulator was melted and quenched between the faces by the learned potential PET-MAD, with every mass set to 25 u, under restraints that keep the channel whole, its back bonds free of anions, the anions apart and the film unpolarised. Then r²SCAN relaxed it for up to about eight steps at one k-point, with the channel's inner planes held, and lined up the two sides by the potentials at their atoms. The insulator's edges are medians over 5 cells of the glass alone, which PET-MAD quenched and r²SCAN relaxed. They are from PBE0 with 1/ε∞ of exact exchange, in one snapshot of PET-MAD's zero-point and 300 K vibrations. The channel's edges are HSE06's at r²SCAN's lattice, with the valence edge raised as spin–orbit coupling raises r²SCAN's. The code is our DFT code, but for the channel's lattice and spin–orbit shift and the glass's ε∞, which are VASP's.", "check_against_measurements": {"summary": "This method failed its check, against internal photoemission from one group on 12 channels and photoemission from seven groups on silicon. Between channels, a change in the insulator's conduction edge over the channel's valence edge was 0.68 eV off (root mean square), where 0.5 was allowed and predicting no change gives 0.70. A change of insulator was 0.69 eV off for electrons, against 0.64, and 0.87 for holes, against 0.92. Without silica, both were about twice as far off as predicting no change. Against internal photoemission, the conduction edges of insulators other than silica lay 0.5 eV too low on silicon, on average, and 0.5 eV too high on germanium. Barriers for holes were 0.7 eV too high on average, and Al₂O₃'s and HfO₂'s on silicon 0.9 to 2.3 eV too high. Nine of the alloy channels weren't compared, SiGe among them. The channel's gap, which the barrier for electrons subtracts, is unchecked, as are the density, the permittivity and the bonds.", "properties": {}}, "caveats": ["The potential feels no long-range field, and it sets where the ions near the interface end up, and so the interface's dipole. Melting eight pairs again in r²SCAN moved their mean barriers by up to 0.7 eV, and the standard errors leave that out.", "A stack has a gap if r²SCAN gives it over 0.3 eV at its one k-point. The others are averaged in, and the mean is unsound if they are the majority.", "By our own rule, a cell is partly crystallised if its cations' strongest Bragg peak is over half a perfect crystal's. Glassy ones have 0.15 to 0.4 of it, and some lie between.", "The hybrid's gaps of these glasses can miss those of real films by about 2 eV either way. Silica's is 9.9 eV against a measured 8.9 (Afanas'ev and Stesmans, 2000)."], "this_stack": {"electron_barrier_ev": 5.359, "hole_barrier_ev": 2.167, "r2scan_gap_at_one_k_point_ev": 0.02}, "mean_of_all_stacks": {"electron_barrier_ev": 4.974, "hole_barrier_ev": 2.552, "percent_with_a_gap": 70.0}, "partly_crystallised": false, "strongest_bragg_peak_of_the_cations": 0.162, "mean_atom_of_the_channel_faces": {"bonds_to_insulator_anions": 2.812, "bonds_to_insulator_cations": 0.25, "bonds_along_the_face": 0.0, "share_with_under_four_bonds": 0.0}, "largest_force_left_ev_angstrom": 0.208, "quench_ps": 13.8, "structure_from_learned_potential": {"lattice_angstrom": [[11.81, 0.0, 0.0], [0.0, 11.81, 0.0], [0.0, 0.0, 36.86]], "sites_fractional": [["In", 0.002, 0.9993, 0.3923], ["In", 0.2556, 0.2495, 0.3996], ["In", 0.0111, 0.4767, 0.4084], ["In", 0.2812, 0.7007, 0.4156], ["In", 0.5563, 0.0219, 0.3934], ["In", 0.7908, 0.2568, 0.4062], ["In", 0.5126, 0.4622, 0.4064], ["In", 0.7782, 0.7517, 0.3992], ["P", 0.131, 0.3755, 0.3589], ["P", 0.392, 0.1253, 0.3619], ["P", 0.1369, 0.8609, 0.3625], ["P", 0.393, 0.6119, 0.365], ["P", 0.6385, 0.3622, 0.3611], ["P", 0.8815, 0.1348, 0.3557], ["P", 0.6412, 0.8639, 0.3572], ["P", 0.8903, 0.6127, 0.3627], ["In", 0.0066, 0.257, 0.318], ["In", 0.2484, 0.9956, 0.3222], ["In", 0.0048, 0.7518, 0.3214], ["In", 0.2554, 0.5058, 0.3212], ["In", 0.5046, 0.2541, 0.3195], ["In", 0.7559, 0.0038, 0.3186], ["In", 0.4982, 0.7488, 0.321], ["In", 0.7519, 0.5027, 0.3216], ["P", 0.125, 0.125, 0.2803], ["P", 0.375, 0.375, 0.2803], ["P", 0.125, 0.625, 0.2803], ["P", 0.375, 0.875, 0.2803], ["P", 0.625, 0.125, 0.2803], ["P", 0.875, 0.375, 0.2803], ["P", 0.625, 0.625, 0.2803], ["P", 0.875, 0.875, 0.2803], ["In", 0.0, 0.0, 0.2403], ["In", 0.25, 0.25, 0.2403], ["In", 0.0, 0.5, 0.2403], ["In", 0.25, 0.75, 0.2403], ["In", 0.5, 0.0, 0.2403], ["In", 0.75, 0.25, 0.2403], ["In", 0.5, 0.5, 0.2403], ["In", 0.75, 0.75, 0.2403], ["P", 0.125, 0.375, 0.2002], ["P", 0.375, 0.125, 0.2002], ["P", 0.125, 0.875, 0.2002], ["P", 0.375, 0.625, 0.2002], ["P", 0.625, 0.375, 0.2002], ["P", 0.875, 0.125, 0.2002], ["P", 0.625, 0.875, 0.2002], ["P", 0.875, 0.625, 0.2002], ["In", 0.0, 0.25, 0.1602], ["In", 0.25, 0.0, 0.1602], ["In", 0.0, 0.75, 0.1602], ["In", 0.25, 0.5, 0.1602], ["In", 0.5, 0.25, 0.1602], ["In", 0.75, 0.0, 0.1602], ["In", 0.5, 0.75, 0.1602], ["In", 0.75, 0.5, 0.1602], ["P", 0.125, 0.125, 0.1201], ["P", 0.375, 0.375, 0.1201], ["P", 0.125, 0.625, 0.1201], ["P", 0.375, 0.875, 0.1201], ["P", 0.625, 0.125, 0.1201], ["P", 0.875, 0.375, 0.1201], ["P", 0.625, 0.625, 0.1201], ["P", 0.875, 0.875, 0.1201], ["In", 0.0007, 0.0018, 0.0802], ["In", 0.2494, 0.2488, 0.0783], ["In", 0.0095, 0.4948, 0.08], ["In", 0.2525, 0.7503, 0.0806], ["In", 0.4991, 0.0031, 0.0765], ["In", 0.7503, 0.2464, 0.0809], ["In", 0.5047, 0.4961, 0.0802], ["In", 0.7495, 0.7507, 0.0794], ["P", 0.133, 0.3765, 0.037], ["P", 0.3671, 0.1279, 0.035], ["P", 0.1272, 0.8741, 0.042], ["P", 0.381, 0.6262, 0.0417], ["P", 0.6326, 0.3748, 0.0414], ["P", 0.8844, 0.1353, 0.0422], ["P", 0.6315, 0.879, 0.0399], ["P", 0.8759, 0.6153, 0.0452], ["In", 0.9531, 0.3081, 0.0], ["In", 0.2269, 0.0007, 0.9952], ["In", 0.0017, 0.7376, 0.0056], ["In", 0.2611, 0.5076, 0.9985], ["In", 0.4981, 0.2698, 0.0], ["In", 0.7733, 0.001, 0.0009], ["In", 0.512, 0.7295, 0.9988], ["In", 0.777, 0.4815, 0.9952], ["P", 0.5276, 0.5338, 0.4963], ["P", 0.5132, 0.4862, 0.948], ["Sc", 0.8782, 0.8651, 0.5148], ["P", 0.9588, 0.8754, 0.5877], ["O", 0.4668, 0.9025, 0.5628], ["O", 0.5554, 0.5896, 0.8521], ["P", 0.9773, 0.5036, 0.61], ["O", 0.8577, 0.261, 0.8753], ["O", 0.1587, 0.0858, 0.5362], ["O", 0.3709, 0.8093, 0.6124], ["O", 0.3006, 0.1591, 0.4548], ["O", 0.5633, 0.2081, 0.755], ["P", 0.2326, 0.0559, 0.4466], ["P", 0.7393, 0.641, 0.4852], ["O", 0.7765, 0.9636, 0.4772], ["O", 0.1199, 0.8171, 0.7183], ["O", 0.966, 0.8193, 0.6239], ["O", 0.9434, 0.2681, 0.5419], ["O", 0.7277, 0.1807, 0.8002], ["O", 0.875, 0.5623, 0.6302], ["P", 0.0077, 0.3216, 0.7326], ["O", 0.3172, 0.954, 0.4377], ["O", 0.3612, 0.5953, 0.6228], ["O", 0.0268, 0.2242, 0.9578], ["O", 0.1618, 0.7879, 0.7877], ["P", 0.2643, 0.4294, 0.4526], ["P", 0.7712, 0.7203, 0.9668], ["P", 0.7107, 0.3943, 0.4772], ["O", 0.1468, 0.1505, 0.6177], ["Sc", 0.4966, 0.707, 0.8898], ["P", 0.2969, 0.6985, 0.6297], ["O", 0.3911, 0.7694, 0.4571], ["O", 0.7875, 0.1653, 0.6811], ["O", 0.5071, 0.5454, 0.4555], ["O", 0.9073, 0.0905, 0.438], ["O", 0.4199, 0.1631, 0.5659], ["P", 0.072, 0.0536, 0.6297], ["O", 0.6954, 0.3704, 0.7743], ["O", 0.9765, 0.0075, 0.512], ["O", 0.9129, 0.1088, 0.7821], ["O", 0.3743, 0.6816, 0.8557], ["O", 0.6283, 0.8096, 0.8754], ["O", 0.426, 0.4326, 0.9771], ["O", 0.0833, 0.4181, 0.5091], ["O", 0.8799, 0.4919, 0.6969], ["P", 0.7422, 0.8149, 0.8935], ["P", 0.4197, 0.8919, 0.4581], ["O", 0.7785, 0.5119, 0.4778], ["O", 0.2552, 0.5547, 0.4475], ["O", 0.2688, 0.7411, 0.6675], ["O", 0.6359, 0.0998, 0.9811], ["O", 0.3138, 0.006, 0.9463], ["P", 0.337, 0.8745, 0.5778], ["P", 0.9943, 0.1, 0.9487], ["O", 0.6119, 0.1253, 0.5985], ["O", 0.9667, 0.1115, 0.6492], ["O", 0.8895, 0.3273, 0.7525], ["Sc", 0.2455, 0.1587, 0.5739], ["P", 0.4159, 0.928, 0.9427], ["O", 0.5003, 0.2107, 0.9469], ["O", 0.6839, 0.6743, 0.9944], ["Sc", 0.9681, 0.3156, 0.4874], ["O", 0.082, 0.4182, 0.7321], ["O", 0.6984, 0.768, 0.9352], ["O", 0.1238, 0.9672, 0.6539], ["O", 0.5621, 0.2899, 0.82], ["O", 0.5241, 0.0018, 0.9318], ["O", 0.1395, 0.7643, 0.4381], ["Sc", 0.8334, 0.0943, 0.888], ["O", 0.9115, 0.4668, 0.8747], ["O", 0.2874, 0.3976, 0.4929], ["P", 0.0538, 0.7108, 0.4651], ["O", 0.7981, 0.2348, 0.5891], ["O", 0.4881, 0.4412, 0.9108], ["O", 0.9978, 0.0792, 0.9083], ["O", 0.6024, 0.417, 0.5006], ["O", 0.065, 0.1821, 0.4836], ["O", 0.8474, 0.6214, 0.9577], ["O", 0.0168, 0.0015, 0.5944], ["O", 0.0249, 0.8165, 0.5566], ["O", 0.9501, 0.3754, 0.6007], ["O", 0.6117, 0.2585, 0.5547], ["P", 0.7934, 0.0624, 0.7981], ["P", 0.5265, 0.9273, 0.5268], ["O", 0.8373, 0.9153, 0.4129], ["P", 0.8198, 0.4213, 0.7772], ["O", 0.7105, 0.412, 0.8647], ["P", 0.5891, 0.1174, 0.942], ["O", 0.1084, 0.6797, 0.5009], ["O", 0.0691, 0.0229, 0.9725], ["O", 0.6691, 0.3675, 0.4387], ["O", 0.868, 0.079, 0.9595], ["P", 0.9087, 0.1547, 0.6853], ["O", 0.8452, 0.9007, 0.5698], ["O", 0.0466, 0.4922, 0.6466], ["O", 0.2591, 0.6085, 0.9514], ["O", 0.5273, 0.9284, 0.4403], ["O", 0.8195, 0.0433, 0.8381], ["O", 0.2794, 0.8029, 0.5498], ["O", 0.1591, 0.0817, 0.4133], ["O", 0.6744, 0.1372, 0.9132], ["P", 0.1337, 0.6454, 0.9494], ["Sc", 0.9618, 0.6245, 0.8746], ["O", 0.8426, 0.8199, 0.9828], ["O", 0.6311, 0.4523, 0.9617], ["O", 0.0234, 0.5656, 0.5787], ["O", 0.7861, 0.3035, 0.4911], ["O", 0.0018, 0.7104, 0.7651], ["O", 0.9768, 0.2681, 0.6937], ["O", 0.6232, 0.6256, 0.5052], ["O", 0.0811, 0.5777, 0.9831], ["O", 0.2223, 0.3143, 0.5513], ["P", 0.1991, 0.4168, 0.5277], ["O", 0.9531, 0.0704, 0.7159], ["P", 0.8323, 0.3761, 0.8592], ["O", 0.5727, 0.0559, 0.5326], ["O", 0.1573, 0.3666, 0.4395], ["O", 0.4387, 0.5397, 0.523], ["P", 0.1307, 0.7302, 0.7481], ["O", 0.7957, 0.4261, 0.5562], ["O", 0.4348, 0.8783, 0.9811], ["O", 0.1793, 0.7137, 0.6101], ["O", 0.1595, 0.9982, 0.4764], ["O", 0.8616, 0.3699, 0.817], ["O", 0.0966, 0.0058, 0.7642], ["O", 0.3623, 0.3768, 0.4288], ["O", 0.3969, 0.4757, 0.8342], ["O", 0.9644, 0.8032, 0.4704], ["O", 0.4088, 0.837, 0.9148], ["O", 0.197, 0.6275, 0.7413], ["P", 0.037, 0.7641, 0.8038], ["P", 0.8038, 0.012, 0.4407], ["O", 0.4511, 0.6419, 0.7915], ["P", 0.0122, 0.0888, 0.755], ["O", 0.6172, 0.8539, 0.5151], ["O", 0.7418, 0.9743, 0.7763], ["O", 0.8161, 0.6979, 0.5109], ["Sc", 0.1467, 0.6798, 0.5549], ["P", 0.6695, 0.254, 0.5964], ["O", 0.1117, 0.7699, 0.9606], ["O", 0.4993, 0.6186, 0.9482], ["P", 0.8708, 0.334, 0.5676], ["Sc", 0.541, 0.4136, 0.8566], ["O", 0.9994, 0.604, 0.4472], ["O", 0.7182, 0.6944, 0.4484], ["Sc", 0.1043, 0.7938, 0.6639], ["O", 0.79, 0.9287, 0.902], ["O", 0.2898, 0.9885, 0.5866], ["O", 0.4231, 0.9416, 0.4983], ["O", 0.9904, 0.6716, 0.6796], ["O", 0.9168, 0.3505, 0.4329], ["O", 0.2247, 0.5265, 0.5459], ["O", 0.0431, 0.6641, 0.8308], ["O", 0.7026, 0.0865, 0.4243], ["O", 0.6319, 0.3355, 0.6227], ["P", 0.5424, 0.147, 0.5621], ["P", 0.943, 0.5583, 0.6706], ["O", 0.063, 0.2136, 0.7519], ["P", 0.6245, 0.2556, 0.7855], ["O", 0.9734, 0.8607, 0.8182], ["P", 0.4362, 0.5992, 0.8286], ["P", 0.0806, 0.0733, 0.5046], ["O", 0.0794, 0.6178, 0.9136], ["O", 0.8278, 0.7265, 0.8825]]}, "structure_after_r2scan": {"lattice_angstrom": [[11.81, 0.0, 0.0], [0.0, 11.81, 0.0], [0.0, 0.0, 36.86]], "sites_fractional": [["In", 0.9924, 0.0024, 0.3916], ["In", 0.2433, 0.2561, 0.4019], ["In", 0.998, 0.478, 0.4097], ["In", 0.2688, 0.7087, 0.4169], ["In", 0.5405, 0.0229, 0.3942], ["In", 0.7739, 0.2625, 0.4044], ["In", 0.4953, 0.4649, 0.4059], ["In", 0.7714, 0.7533, 0.3989], ["P", 0.1226, 0.3778, 0.3594], ["P", 0.3808, 0.1303, 0.363], ["P", 0.1329, 0.8626, 0.364], ["P", 0.3806, 0.6153, 0.3656], ["P", 0.6285, 0.368, 0.3602], ["P", 0.8744, 0.1385, 0.3549], ["P", 0.6283, 0.8645, 0.3586], ["P", 0.8853, 0.6147, 0.3625], ["In", 0.0054, 0.2555, 0.3179], ["In", 0.2463, 0.9953, 0.323], ["In", 0.0043, 0.7512, 0.3219], ["In", 0.2517, 0.5032, 0.3215], ["In", 0.5005, 0.2505, 0.3196], ["In", 0.7508, 0.9999, 0.3196], ["In", 0.4935, 0.7446, 0.3211], ["In", 0.7504, 0.5025, 0.3213], ["P", 0.125, 0.125, 0.2803], ["P", 0.375, 0.375, 0.2803], ["P", 0.125, 0.625, 0.2803], ["P", 0.375, 0.875, 0.2803], ["P", 0.625, 0.125, 0.2803], ["P", 0.875, 0.375, 0.2803], ["P", 0.625, 0.625, 0.2803], ["P", 0.875, 0.875, 0.2803], ["In", 0.0, 0.0, 0.2403], ["In", 0.25, 0.25, 0.2403], ["In", 0.0, 0.5, 0.2403], ["In", 0.25, 0.75, 0.2403], ["In", 0.5, 0.0, 0.2403], ["In", 0.75, 0.25, 0.2403], ["In", 0.5, 0.5, 0.2403], ["In", 0.75, 0.75, 0.2403], ["P", 0.125, 0.375, 0.2002], ["P", 0.375, 0.125, 0.2002], ["P", 0.125, 0.875, 0.2002], ["P", 0.375, 0.625, 0.2002], ["P", 0.625, 0.375, 0.2002], ["P", 0.875, 0.125, 0.2002], ["P", 0.625, 0.875, 0.2002], ["P", 0.875, 0.625, 0.2002], ["In", 0.0, 0.25, 0.1602], ["In", 0.25, 0.0, 0.1602], ["In", 0.0, 0.75, 0.1602], ["In", 0.25, 0.5, 0.1602], ["In", 0.5, 0.25, 0.1602], ["In", 0.75, 0.0, 0.1602], ["In", 0.5, 0.75, 0.1602], ["In", 0.75, 0.5, 0.1602], ["P", 0.125, 0.125, 0.1201], ["P", 0.375, 0.375, 0.1201], ["P", 0.125, 0.625, 0.1201], ["P", 0.375, 0.875, 0.1201], ["P", 0.625, 0.125, 0.1201], ["P", 0.875, 0.375, 0.1201], ["P", 0.625, 0.625, 0.1201], ["P", 0.875, 0.875, 0.1201], ["In", 0.9999, 0.0008, 0.0824], ["In", 0.2583, 0.2433, 0.0785], ["In", 0.0104, 0.4893, 0.0806], ["In", 0.2523, 0.7509, 0.0811], ["In", 0.4923, 0.0093, 0.077], ["In", 0.7477, 0.2513, 0.0815], ["In", 0.5032, 0.4969, 0.0802], ["In", 0.7473, 0.7507, 0.0803], ["P", 0.1444, 0.3788, 0.0356], ["P", 0.3564, 0.1166, 0.0325], ["P", 0.1249, 0.8783, 0.0419], ["P", 0.3784, 0.6281, 0.0412], ["P", 0.6249, 0.3687, 0.0385], ["P", 0.8751, 0.1249, 0.0438], ["P", 0.626, 0.8812, 0.0409], ["P", 0.8703, 0.6051, 0.0457], ["In", 0.017, 0.2358, 0.0072], ["In", 0.1973, 0.9624, 0.9827], ["In", 0.9971, 0.7383, 0.0116], ["In", 0.2633, 0.52, 0.9949], ["In", 0.4842, 0.2589, 0.9991], ["In", 0.7591, 0.9986, 0.001], ["In", 0.506, 0.745, 0.0006], ["In", 0.7407, 0.5053, 0.9982], ["P", 0.501, 0.5541, 0.4929], ["P", 0.505, 0.4997, 0.9478], ["Sc", 0.8486, 0.8721, 0.5118], ["P", 0.9076, 0.8814, 0.5855], ["O", 0.4201, 0.9063, 0.5677], ["O", 0.5128, 0.5873, 0.8425], ["P", 0.923, 0.515, 0.6099], ["O", 0.8276, 0.2664, 0.874], ["O", 0.1201, 0.0954, 0.5385], ["O", 0.3163, 0.8146, 0.6169], ["O", 0.275, 0.1693, 0.4575], ["O", 0.4969, 0.2567, 0.7554], ["P", 0.2058, 0.0671, 0.4492], ["P", 0.7191, 0.645, 0.484], ["O", 0.7503, 0.9581, 0.4717], ["O", 0.0406, 0.8399, 0.7185], ["O", 0.9083, 0.8235, 0.6216], ["O", 0.9038, 0.2759, 0.5434], ["O", 0.6862, 0.1806, 0.7768], ["O", 0.8164, 0.5713, 0.6284], ["P", 0.9667, 0.3326, 0.7266], ["O", 0.2869, 0.9625, 0.4414], ["O", 0.3004, 0.6053, 0.6316], ["O", 0.9403, 0.2392, 0.9567], ["O", 0.1088, 0.8074, 0.7859], ["P", 0.2447, 0.439, 0.455], ["P", 0.7717, 0.7245, 0.9671], ["P", 0.6767, 0.4008, 0.4768], ["O", 0.0831, 0.1583, 0.6189], ["Sc", 0.4646, 0.6778, 0.8911], ["P", 0.2373, 0.7118, 0.6349], ["O", 0.3892, 0.7881, 0.4528], ["O", 0.7341, 0.1639, 0.6873], ["O", 0.4911, 0.5659, 0.4517], ["O", 0.892, 0.0919, 0.4378], ["O", 0.3698, 0.1751, 0.5738], ["P", 0.0093, 0.0594, 0.6295], ["O", 0.6623, 0.3871, 0.7705], ["O", 0.9414, 0.018, 0.5112], ["O", 0.8848, 0.126, 0.7808], ["O", 0.3276, 0.648, 0.8609], ["O", 0.6089, 0.7681, 0.8796], ["O", 0.418, 0.4355, 0.9731], ["O", 0.0496, 0.4273, 0.509], ["O", 0.8164, 0.495, 0.6947], ["P", 0.7222, 0.806, 0.8932], ["P", 0.3969, 0.9117, 0.4606], ["O", 0.7525, 0.5139, 0.4779], ["O", 0.2409, 0.5644, 0.4492], ["O", 0.2022, 0.7569, 0.6719], ["O", 0.6208, 0.0945, 0.9788], ["O", 0.2983, 0.9993, 0.9389], ["P", 0.2888, 0.8823, 0.5819], ["P", 0.9578, 0.113, 0.9453], ["O", 0.5666, 0.1418, 0.6044], ["O", 0.899, 0.1109, 0.6481], ["O", 0.8545, 0.3397, 0.7499], ["Sc", 0.1957, 0.1694, 0.5784], ["P", 0.4035, 0.9233, 0.9377], ["O", 0.4872, 0.2101, 0.9445], ["O", 0.6792, 0.6818, 0.9941], ["Sc", 0.9299, 0.3256, 0.4896], ["O", 0.0375, 0.4306, 0.7219], ["O", 0.7027, 0.7912, 0.9383], ["O", 0.0604, 0.9722, 0.6535], ["O", 0.5621, 0.2877, 0.8211], ["O", 0.5101, 0.0004, 0.9279], ["O", 0.1285, 0.7726, 0.441], ["Sc", 0.8025, 0.0947, 0.8814], ["O", 0.9007, 0.4667, 0.8695], ["O", 0.2564, 0.4059, 0.4958], ["P", 0.0333, 0.7201, 0.4648], ["O", 0.7519, 0.2418, 0.5886], ["O", 0.4785, 0.4836, 0.9075], ["O", 0.9685, 0.0975, 0.905], ["O", 0.5672, 0.432, 0.4988], ["O", 0.0321, 0.1956, 0.4854], ["O", 0.8338, 0.6184, 0.9555], ["O", 0.9613, 0.0077, 0.5933], ["O", 0.9816, 0.8244, 0.556], ["O", 0.9009, 0.3854, 0.6015], ["O", 0.5582, 0.2722, 0.5597], ["P", 0.7604, 0.0759, 0.7901], ["P", 0.4845, 0.9367, 0.5327], ["O", 0.8256, 0.9217, 0.4085], ["P", 0.7892, 0.4274, 0.7768], ["O", 0.6932, 0.4314, 0.8648], ["P", 0.5739, 0.1145, 0.94], ["O", 0.0755, 0.6877, 0.5021], ["O", 0.0655, 0.0831, 0.9702], ["O", 0.6395, 0.376, 0.4379], ["O", 0.8562, 0.0391, 0.9565], ["P", 0.8559, 0.157, 0.6859], ["O", 0.7979, 0.9045, 0.5655], ["O", 0.9884, 0.5092, 0.6472], ["O", 0.2596, 0.6247, 0.9475], ["O", 0.4981, 0.9739, 0.4465], ["O", 0.7564, 0.0794, 0.831], ["O", 0.233, 0.8108, 0.5535], ["O", 0.1395, 0.0919, 0.4143], ["O", 0.6605, 0.1368, 0.9115], ["P", 0.1392, 0.6746, 0.9489], ["Sc", 0.9491, 0.6243, 0.8783], ["O", 0.8501, 0.8136, 0.9851], ["O", 0.6231, 0.4574, 0.9574], ["O", 0.9726, 0.5744, 0.5785], ["O", 0.7474, 0.3061, 0.4906], ["O", 0.9391, 0.7351, 0.7703], ["O", 0.9239, 0.2732, 0.69], ["O", 0.6015, 0.6385, 0.5035], ["O", 0.0887, 0.6097, 0.9833], ["O", 0.1806, 0.3226, 0.5532], ["P", 0.1629, 0.4254, 0.5292], ["O", 0.917, 0.0778, 0.7149], ["P", 0.8096, 0.3819, 0.8578], ["O", 0.5197, 0.0687, 0.5393], ["O", 0.1388, 0.3797, 0.4397], ["O", 0.4055, 0.5683, 0.5168], ["P", 0.0584, 0.7547, 0.7483], ["O", 0.7524, 0.4316, 0.5546], ["O", 0.4173, 0.8788, 0.977], ["O", 0.1239, 0.7228, 0.613], ["O", 0.1275, 0.0127, 0.478], ["O", 0.8251, 0.3636, 0.8147], ["O", 0.0688, 0.025, 0.7622], ["O", 0.3454, 0.3835, 0.4326], ["O", 0.3657, 0.4499, 0.8348], ["O", 0.943, 0.8133, 0.4672], ["O", 0.4006, 0.8299, 0.9105], ["O", 0.1169, 0.6501, 0.7367], ["P", 0.9914, 0.7876, 0.8076], ["P", 0.7887, 0.0145, 0.4376], ["O", 0.3579, 0.623, 0.7926], ["P", 0.9816, 0.1043, 0.7525], ["O", 0.5814, 0.8712, 0.5214], ["O", 0.7344, 0.9726, 0.7701], ["O", 0.7982, 0.7012, 0.5092], ["Sc", 0.102, 0.6864, 0.5563], ["P", 0.6269, 0.2682, 0.5997], ["O", 0.1313, 0.8004, 0.9601], ["O", 0.4934, 0.6306, 0.9523], ["P", 0.8262, 0.3408, 0.5678], ["Sc", 0.5247, 0.4173, 0.8547], ["O", 0.9827, 0.6156, 0.4447], ["O", 0.7027, 0.6954, 0.4466], ["Sc", 0.0339, 0.8013, 0.6636], ["O", 0.7545, 0.927, 0.8891], ["O", 0.2419, 0.9963, 0.5904], ["O", 0.3855, 0.9441, 0.5024], ["O", 0.9171, 0.6834, 0.6802], ["O", 0.8936, 0.3564, 0.4333], ["O", 0.1868, 0.5354, 0.5477], ["O", 0.008, 0.6878, 0.8337], ["O", 0.691, 0.0918, 0.4201], ["O", 0.6027, 0.3539, 0.6262], ["P", 0.4919, 0.1601, 0.5688], ["P", 0.8777, 0.5681, 0.6698], ["O", 0.029, 0.2292, 0.7461], ["P", 0.5895, 0.2727, 0.781], ["O", 0.9351, 0.8871, 0.8231], ["P", 0.3819, 0.5787, 0.8293], ["P", 0.0458, 0.0854, 0.5058], ["O", 0.0698, 0.6499, 0.9155], ["O", 0.8166, 0.723, 0.8852]]}, "definitions": "The barrier for holes is the channel's valence edge less the insulator's, and that for electrons is the insulator's conduction edge less the channel's. By our own rule, the glass's valence edge passes over one filled level for every 20 anions, which in oxides usually puts it 0.2 to 0.7 eV under the highest, and with nitrogen can put it further. Its conduction edge passes over up to as many empty levels that are spread over fewer than ten atoms.", "run_times": ["r²SCAN and HSE06 on the channel's crystal in our DFT code (8 atoms): 28 s on 16 vCPUs (AMD EPYC).", "melt, quench and vibrations of the glass with PET-MAD, 6 runs (112 atoms): 2,142 to 3,061 s each on 4 vCPUs (AMD EPYC).", "r²SCAN relaxation of the glass in our DFT code, 5 runs (112 atoms): 196 to 743 s each on 16 vCPUs (AMD EPYC, Intel Xeon).", "levels of the glass in our DFT code, once with HSE06 and twice with dielectric-dependent PBE0, 5 runs (112 atoms): 290 to 446 s each on 16 vCPUs (AMD EPYC, Intel Xeon).", "r²SCAN relaxation of the glass in our DFT code, with no result: 1,686 s on 16 vCPUs (Intel Xeon).", "melt and quench of the insulator on the channel with PET-MAD, 10 runs (252 atoms): 598 to 1,652 s each on 16 vCPUs (AMD EPYC, Intel Xeon).", "r²SCAN relaxation of the stack in our DFT code, 10 runs (252 atoms): 284 to 575 s each on 16 vCPUs (AMD EPYC, Intel Xeon)."]}